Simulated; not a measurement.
{"formula": "SiP2O7", "space_group": "P2_1/c", "property": "infrared spectrum", "method": {"name": "r²SCAN, from the harmonic vibrations at Γ and the Born charges", "program": "dft", "known_error": "In our tests of r²SCAN on 200 measured infrared and Raman lines of 41 crystals, half of the frequencies were within 1.6% and nine in ten within 7%, soft ones worst, but no intensity was compared with a measurement."}, "notes": ["By symmetry, the optical modes are 30Ag + 30Bg, seen in Raman spectra alone; and 29Au + 28Bu, seen in infrared spectra alone.", "Only a few kinds of bond are examined in naming a mode's motion, so it may also stretch others.", "The lines are at their harmonic, transverse frequencies. Stability away from Γ wasn't calculated. Intensities are areas, averaged over directions and for a mole of the formula as it's written. A relative one has the largest as 100, and is null where symmetry forbids the line. Brackets give the direction of the field that is absorbed. Only the main shares of the kinetic energy are given.", "The remaining notes are on the crystal's structure and ground state.", "The gap in r²SCAN is typically 20 to 30% too narrow, by our tests."], "caution": "Some of these results are doubtful; see the notes after them.", "structure": {"cell": {"a": 4.729, "b": 12.032, "c": 9.079, "beta": 122.56}, "sites": [["Si", "4e", 0.068, 0.1494, 0.3467], ["P", "4e", 0.3308, 0.6974, 0.5525], ["P", "4e", 0.505, 0.5182, 0.804], ["O", "4e", 0.046, 0.7372, 0.5696], ["O", "4e", 0.1802, 0.0361, 0.262], ["O", "4e", 0.2187, 0.5646, 0.1421], ["O", "4e", 0.2436, 0.6874, 0.3672], ["O", "4e", 0.3515, 0.2363, 0.3358], ["O", "4e", 0.3877, 0.1108, 0.5631], ["O", "4e", 0.417, 0.5731, 0.6256]], "relaxed_in": "r²SCAN", "starting_structure": "a measured one from the Crystallography Open Database"}, "values": {"infrared_active_lines": 57, "strongest_line_cm-1": 1161, "its_intensity_km_per_mol": 878, "total_intensity_km_per_mol": 9404, "highest_polar_longitudinal_frequency_cm-1": 1330, "lines": [{"frequency_cm-1": 94, "symmetry": "Bg", "relative_intensity": null, "raman_active": true, "kinetic_energy": "O 86%"}, {"frequency_cm-1": 105, "symmetry": "Ag", "relative_intensity": null, "raman_active": true, "kinetic_energy": "O 72%, P 18%"}, {"frequency_cm-1": 117, "symmetry": "Ag", "relative_intensity": null, "raman_active": true, "kinetic_energy": "O 76%, P 17%"}, {"frequency_cm-1": 135, "symmetry": "Au (∥ b)", "relative_intensity": 0, "raman_active": false, "kinetic_energy": "O 61%, P 26%"}, {"frequency_cm-1": 142, "symmetry": "Ag", "relative_intensity": null, "raman_active": true, "kinetic_energy": "O 65%, P 23%"}, {"frequency_cm-1": 146, "symmetry": "Au (∥ b)", "relative_intensity": 0, "raman_active": false, "kinetic_energy": "O 63%, P 25%"}, {"frequency_cm-1": 157, "symmetry": "Bu (⊥ b)", "relative_intensity": 0, "raman_active": false, "kinetic_energy": "O 85%", "motion": "turns P₂O₇ groups"}, {"frequency_cm-1": 172, "symmetry": "Bg", "relative_intensity": null, "raman_active": true, "kinetic_energy": "O 68%, P 24%"}, {"frequency_cm-1": 178, "symmetry": "Bu (⊥ b)", "relative_intensity": 0, "raman_active": false, "kinetic_energy": "O 70%, Si 15%", "motion": "bends P₂O₇ groups"}, {"frequency_cm-1": 182, "symmetry": "Bg", "relative_intensity": null, "raman_active": true, "kinetic_energy": "O 79%, P 16%"}, {"frequency_cm-1": 189, "symmetry": "Ag", "relative_intensity": null, "raman_active": true, "kinetic_energy": "O 71%, P 22%"}, {"frequency_cm-1": 202, "symmetry": "Au (∥ b)", "relative_intensity": 0, "raman_active": false, "kinetic_energy": "O 93%", "motion": "bends P₂O₇ groups"}, {"frequency_cm-1": 203, "symmetry": "Bg", "relative_intensity": null, "raman_active": true, "kinetic_energy": "O 78%, P 21%", "motion": "turns P₂O₇ groups"}, {"frequency_cm-1": 215, "symmetry": "Ag", "relative_intensity": null, "raman_active": true, "kinetic_energy": "O 69%, P 27%", "motion": "shifts P₂O₇ groups"}, {"frequency_cm-1": 226, "symmetry": "Au (∥ b)", "relative_intensity": 0, "raman_active": false, "kinetic_energy": "O 77%, P 19%"}, {"frequency_cm-1": 229, "symmetry": "Ag", "relative_intensity": null, "raman_active": true, "kinetic_energy": "O 85%", "motion": "bends P₂O₇ groups"}, {"frequency_cm-1": 239, "symmetry": "Bu (⊥ b)", "relative_intensity": 0, "raman_active": false, "kinetic_energy": "O 82%, P 15%", "motion": "bends P₂O₇ groups"}, {"frequency_cm-1": 243, "symmetry": "Bg", "relative_intensity": null, "raman_active": true, "kinetic_energy": "O 70%, P 19%"}, {"frequency_cm-1": 250, "symmetry": "Au (∥ b)", "relative_intensity": 0, "raman_active": false, "kinetic_energy": "O 87%"}, {"frequency_cm-1": 256, "symmetry": "Ag", "relative_intensity": null, "raman_active": true, "kinetic_energy": "O 81%"}, {"frequency_cm-1": 263, "symmetry": "Au (∥ b)", "relative_intensity": 0, "raman_active": false, "kinetic_energy": "O 97%", "motion": "bends P₂O₇ groups"}, {"frequency_cm-1": 271, "symmetry": "Bg", "relative_intensity": null, "raman_active": true, "kinetic_energy": "O 88%", "motion": "bends P₂O₇ groups"}, {"frequency_cm-1": 277, "symmetry": "Bu (⊥ b)", "relative_intensity": 0, "raman_active": false, "kinetic_energy": "O 92%", "motion": "bends P₂O₇ groups"}, {"frequency_cm-1": 298, "symmetry": "Bu (⊥ b)", "relative_intensity": 0, "raman_active": false, "kinetic_energy": "O 88%"}, {"frequency_cm-1": 306, "symmetry": "Bg", "relative_intensity": null, "raman_active": true, "kinetic_energy": "O 70%, P 24%"}, {"frequency_cm-1": 309, "symmetry": "Bg", "relative_intensity": null, "raman_active": true, "kinetic_energy": "O 72%"}, {"frequency_cm-1": 318, "symmetry": "Bu (⊥ b)", "relative_intensity": 1, "raman_active": false, "kinetic_energy": "O 74%, P 24%"}, {"frequency_cm-1": 322, "symmetry": "Bg", "relative_intensity": null, "raman_active": true, "kinetic_energy": "O 70%, P 21%"}, {"frequency_cm-1": 336, "symmetry": "Ag", "relative_intensity": null, "raman_active": true, "kinetic_energy": "O 88%"}, {"frequency_cm-1": 338, "symmetry": "Bu (⊥ b)", "relative_intensity": 0, "raman_active": false, "kinetic_energy": "O 94%", "motion": "bends P₂O₇ groups"}, {"frequency_cm-1": 338, "symmetry": "Au (∥ b)", "relative_intensity": 0, "raman_active": false, "kinetic_energy": "O 91%", "motion": "bends P₂O₇ groups"}, {"frequency_cm-1": 352, "symmetry": "Ag", "relative_intensity": null, "raman_active": true, "kinetic_energy": "O 81%", "motion": "bends P₂O₇ groups"}, {"frequency_cm-1": 363, "symmetry": "Au (∥ b)", "relative_intensity": 1, "raman_active": false, "kinetic_energy": "O 80%, P 19%", "motion": "bends P₂O₇ groups"}, {"frequency_cm-1": 370, "symmetry": "Bg", "relative_intensity": null, "raman_active": true, "kinetic_energy": "O 66%, Si 17%, P 17%"}, {"frequency_cm-1": 374, "symmetry": "Bu (⊥ b)", "relative_intensity": 3, "raman_active": false, "kinetic_energy": "O 88%"}, {"frequency_cm-1": 378, "symmetry": "Bu (⊥ b)", "relative_intensity": 3, "raman_active": false, "kinetic_energy": "O 92%", "motion": "bends P₂O₇ groups"}, {"frequency_cm-1": 386, "symmetry": "Ag", "relative_intensity": null, "raman_active": true, "kinetic_energy": "O 85%", "motion": "bends P₂O₇ groups"}, {"frequency_cm-1": 392, "symmetry": "Au (∥ b)", "relative_intensity": 2, "raman_active": false, "kinetic_energy": "O 67%, P 25%", "motion": "bends P₂O₇ groups"}, {"frequency_cm-1": 394, "symmetry": "Bg", "relative_intensity": null, "raman_active": true, "kinetic_energy": "O 82%", "motion": "bends P₂O₇ groups"}, {"frequency_cm-1": 394, "symmetry": "Au (∥ b)", "relative_intensity": 3, "raman_active": false, "kinetic_energy": "O 86%"}, {"frequency_cm-1": 396, "symmetry": "Ag", "relative_intensity": null, "raman_active": true, "kinetic_energy": "O 65%, Si 23%", "motion": "bends P₂O₇ groups"}, {"frequency_cm-1": 415, "symmetry": "Au (∥ b)", "relative_intensity": 23, "raman_active": false, "kinetic_energy": "O 60%, Si 30%", "motion": "bends P₂O₇ groups"}, {"frequency_cm-1": 427, "symmetry": "Ag", "relative_intensity": null, "raman_active": true, "kinetic_energy": "O 71%, P 24%", "motion": "bends P₂O₇ groups"}, {"frequency_cm-1": 428, "symmetry": "Bg", "relative_intensity": null, "raman_active": true, "kinetic_energy": "O 57%, Si 29%"}, {"frequency_cm-1": 432, "symmetry": "Bu (⊥ b)", "relative_intensity": 28, "raman_active": false, "kinetic_energy": "O 75%", "motion": "bends P₂O₇ groups"}, {"frequency_cm-1": 435, "symmetry": "Bg", "relative_intensity": null, "raman_active": true, "kinetic_energy": "O 72%, Si 24%", "motion": "bends P₂O₇ groups"}, {"frequency_cm-1": 437, "symmetry": "Au (∥ b)", "relative_intensity": 6, "raman_active": false, "kinetic_energy": "O 60%, Si 37%"}, {"frequency_cm-1": 442, "symmetry": "Ag", "relative_intensity": null, "raman_active": true, "kinetic_energy": "O 58%, Si 28%", "motion": "bends P₂O₇ groups"}, {"frequency_cm-1": 444, "symmetry": "Bu (⊥ b)", "relative_intensity": 52, "raman_active": false, "kinetic_energy": "O 53%, Si 34%"}, {"frequency_cm-1": 446, "symmetry": "Au (∥ b)", "relative_intensity": 6, "raman_active": false, "kinetic_energy": "O 84%", "motion": "bends P₂O₇ groups"}, {"frequency_cm-1": 466, "symmetry": "Bg", "relative_intensity": null, "raman_active": true, "kinetic_energy": "O 80%", "motion": "bends P₂O₇ groups"}, {"frequency_cm-1": 469, "symmetry": "Au (∥ b)", "relative_intensity": 8, "raman_active": false, "kinetic_energy": "O 77%", "motion": "bends P₂O₇ groups"}, {"frequency_cm-1": 471, "symmetry": "Bg", "relative_intensity": null, "raman_active": true, "kinetic_energy": "O 80%", "motion": "bends P₂O₇ groups"}, {"frequency_cm-1": 472, "symmetry": "Ag", "relative_intensity": null, "raman_active": true, "kinetic_energy": "O 78%, P 17%", "motion": "bends P₂O₇ groups"}, {"frequency_cm-1": 473, "symmetry": "Bu (⊥ b)", "relative_intensity": 16, "raman_active": false, "kinetic_energy": "O 88%", "motion": "bends P₂O₇ groups"}, {"frequency_cm-1": 475, "symmetry": "Ag", "relative_intensity": null, "raman_active": true, "kinetic_energy": "O 81%", "motion": "bends P₂O₇ groups"}, {"frequency_cm-1": 482, "symmetry": "Bu (⊥ b)", "relative_intensity": 80, "raman_active": false, "kinetic_energy": "O 64%, Si 22%", "motion": "bends P₂O₇ groups"}, {"frequency_cm-1": 493, "symmetry": "Au (∥ b)", "relative_intensity": 72, "raman_active": false, "kinetic_energy": "O 61%, P 29%", "motion": "bends P₂O₇ groups"}, {"frequency_cm-1": 493, "symmetry": "Bu (⊥ b)", "relative_intensity": 64, "raman_active": false, "kinetic_energy": "O 58%, Si 36%"}, {"frequency_cm-1": 507, "symmetry": "Ag", "relative_intensity": null, "raman_active": true, "kinetic_energy": "O 75%, Si 21%", "motion": "bends P₂O₇ groups"}, {"frequency_cm-1": 511, "symmetry": "Au (∥ b)", "relative_intensity": 0, "raman_active": false, "kinetic_energy": "O 90%", "motion": "bends P₂O₇ groups"}, {"frequency_cm-1": 517, "symmetry": "Ag", "relative_intensity": null, "raman_active": true, "kinetic_energy": "O 74%, Si 22%", "motion": "bends P₂O₇ groups"}, {"frequency_cm-1": 517, "symmetry": "Bg", "relative_intensity": null, "raman_active": true, "kinetic_energy": "O 93%", "motion": "bends P₂O₇ groups"}, {"frequency_cm-1": 531, "symmetry": "Bu (⊥ b)", "relative_intensity": 4, "raman_active": false, "kinetic_energy": "O 65%, P 24%", "motion": "bends P₂O₇ groups"}, {"frequency_cm-1": 538, "symmetry": "Bg", "relative_intensity": null, "raman_active": true, "kinetic_energy": "O 69%, P 25%", "motion": "bends P₂O₇ groups"}, {"frequency_cm-1": 552, "symmetry": "Bu (⊥ b)", "relative_intensity": 7, "raman_active": false, "kinetic_energy": "O 68%, P 18%", "motion": "bends P₂O₇ groups"}, {"frequency_cm-1": 569, "symmetry": "Ag", "relative_intensity": null, "raman_active": true, "kinetic_energy": "O 72%, P 23%", "motion": "bends P₂O₇ groups"}, {"frequency_cm-1": 571, "symmetry": "Bg", "relative_intensity": null, "raman_active": true, "kinetic_energy": "O 64%, P 34%", "motion": "bends P₂O₇ groups"}, {"frequency_cm-1": 573, "symmetry": "Au (∥ b)", "relative_intensity": 20, "raman_active": false, "kinetic_energy": "Si 41%, O 37%, P 21%"}, {"frequency_cm-1": 596, "symmetry": "Au (∥ b)", "relative_intensity": 14, "raman_active": false, "kinetic_energy": "O 52%, P 24%, Si 24%", "motion": "bends P₂O₇ groups"}, {"frequency_cm-1": 607, "symmetry": "Ag", "relative_intensity": null, "raman_active": true, "kinetic_energy": "O 44%, Si 40%, P 16%", "motion": "stretches Si–O"}, {"frequency_cm-1": 608, "symmetry": "Bu (⊥ b)", "relative_intensity": 6, "raman_active": false, "kinetic_energy": "O 69%, P 26%", "motion": "bends P₂O₇ groups"}, {"frequency_cm-1": 608, "symmetry": "Bg", "relative_intensity": null, "raman_active": true, "kinetic_energy": "O 59%, Si 22%, P 19%", "motion": "bends P₂O₇ groups"}, {"frequency_cm-1": 620, "symmetry": "Ag", "relative_intensity": null, "raman_active": true, "kinetic_energy": "O 65%, P 23%", "motion": "bends P₂O₇ groups"}, {"frequency_cm-1": 622, "symmetry": "Au (∥ b)", "relative_intensity": 2, "raman_active": false, "kinetic_energy": "O 71%, P 27%", "motion": "bends P₂O₇ groups"}, {"frequency_cm-1": 638, "symmetry": "Bu (⊥ b)", "relative_intensity": 0, "raman_active": false, "kinetic_energy": "Si 49%, O 36%, P 15%", "motion": "stretches Si–O"}, {"frequency_cm-1": 654, "symmetry": "Bg", "relative_intensity": null, "raman_active": true, "kinetic_energy": "O 51%, Si 40%", "motion": "stretches Si–O"}, {"frequency_cm-1": 664, "symmetry": "Ag", "relative_intensity": null, "raman_active": true, "kinetic_energy": "O 44%, P 29%, Si 27%", "motion": "bends P₂O₇ groups"}, {"frequency_cm-1": 669, "symmetry": "Au (∥ b)", "relative_intensity": 8, "raman_active": false, "kinetic_energy": "O 42%, Si 35%, P 23%", "motion": "bends P₂O₇ groups"}, {"frequency_cm-1": 673, "symmetry": "Bu (⊥ b)", "relative_intensity": 11, "raman_active": false, "kinetic_energy": "O 44%, P 29%, Si 26%", "motion": "bends P₂O₇ groups"}, {"frequency_cm-1": 699, "symmetry": "Bu (⊥ b)", "relative_intensity": 21, "raman_active": false, "kinetic_energy": "O 53%, P 28%, Si 20%", "motion": "bends P₂O₇ groups"}, {"frequency_cm-1": 705, "symmetry": "Bg", "relative_intensity": null, "raman_active": true, "kinetic_energy": "O 51%, Si 28%, P 21%", "motion": "bends P₂O₇ groups"}, {"frequency_cm-1": 708, "symmetry": "Ag", "relative_intensity": null, "raman_active": true, "kinetic_energy": "O 45%, Si 28%, P 27%", "motion": "bends P₂O₇ groups"}, {"frequency_cm-1": 722, "symmetry": "Bg", "relative_intensity": null, "raman_active": true, "kinetic_energy": "O 49%, Si 28%, P 23%", "motion": "bends P₂O₇ groups"}, {"frequency_cm-1": 729, "symmetry": "Au (∥ b)", "relative_intensity": 1, "raman_active": false, "kinetic_energy": "O 53%, Si 27%, P 19%", "motion": "bends P₂O₇ groups"}, {"frequency_cm-1": 752, "symmetry": "Au (∥ b)", "relative_intensity": 4, "raman_active": false, "kinetic_energy": "P 58%, O 41%", "motion": "stretches P–O symmetrically"}, {"frequency_cm-1": 765, "symmetry": "Bu (⊥ b)", "relative_intensity": 5, "raman_active": false, "kinetic_energy": "P 54%, O 38%", "motion": "stretches P–O symmetrically"}, {"frequency_cm-1": 784, "symmetry": "Bg", "relative_intensity": null, "raman_active": true, "kinetic_energy": "P 51%, O 44%", "motion": "stretches P–O symmetrically"}, {"frequency_cm-1": 789, "symmetry": "Ag", "relative_intensity": null, "raman_active": true, "kinetic_energy": "P 53%, O 45%", "motion": "stretches P–O symmetrically"}, {"frequency_cm-1": 999, "symmetry": "Ag", "relative_intensity": null, "raman_active": true, "kinetic_energy": "O 77%, P 23%", "motion": "stretches P–O"}, {"frequency_cm-1": 1006, "symmetry": "Au (∥ b)", "relative_intensity": 91, "raman_active": false, "kinetic_energy": "O 79%, P 21%", "motion": "stretches P–O"}, {"frequency_cm-1": 1018, "symmetry": "Bu (⊥ b)", "relative_intensity": 75, "raman_active": false, "kinetic_energy": "O 76%, P 24%", "motion": "stretches P–O"}, {"frequency_cm-1": 1029, "symmetry": "Bg", "relative_intensity": null, "raman_active": true, "kinetic_energy": "O 70%, P 28%", "motion": "stretches P–O"}, {"frequency_cm-1": 1090, "symmetry": "Bu (⊥ b)", "relative_intensity": 4, "raman_active": false, "kinetic_energy": "O 77%, P 22%", "motion": "stretches P–O antisymmetrically"}, {"frequency_cm-1": 1092, "symmetry": "Ag", "relative_intensity": null, "raman_active": true, "kinetic_energy": "O 65%, P 34%", "motion": "stretches P–O antisymmetrically"}, {"frequency_cm-1": 1095, "symmetry": "Au (∥ b)", "relative_intensity": 3, "raman_active": false, "kinetic_energy": "O 71%, P 28%", "motion": "stretches P–O"}, {"frequency_cm-1": 1101, "symmetry": "Bg", "relative_intensity": null, "raman_active": true, "kinetic_energy": "O 71%, P 28%", "motion": "stretches P–O antisymmetrically"}, {"frequency_cm-1": 1106, "symmetry": "Ag", "relative_intensity": null, "raman_active": true, "kinetic_energy": "O 76%, P 23%", "motion": "stretches P–O antisymmetrically"}, {"frequency_cm-1": 1111, "symmetry": "Au (∥ b)", "relative_intensity": 0, "raman_active": false, "kinetic_energy": "O 85%", "motion": "stretches P–O"}, {"frequency_cm-1": 1117, "symmetry": "Bg", "relative_intensity": null, "raman_active": true, "kinetic_energy": "O 84%, P 16%", "motion": "stretches P–O"}, {"frequency_cm-1": 1120, "symmetry": "Bu (⊥ b)", "relative_intensity": 19, "raman_active": false, "kinetic_energy": "O 74%, P 25%", "motion": "stretches P–O antisymmetrically"}, {"frequency_cm-1": 1122, "symmetry": "Ag", "relative_intensity": null, "raman_active": true, "kinetic_energy": "O 72%, P 27%", "motion": "stretches P–O antisymmetrically"}, {"frequency_cm-1": 1131, "symmetry": "Au (∥ b)", "relative_intensity": 25, "raman_active": false, "kinetic_energy": "O 74%, P 26%", "motion": "stretches P–O"}, {"frequency_cm-1": 1133, "symmetry": "Bu (⊥ b)", "relative_intensity": 99, "raman_active": false, "kinetic_energy": "O 73%, P 26%", "motion": "stretches P–O"}, {"frequency_cm-1": 1134, "symmetry": "Bg", "relative_intensity": null, "raman_active": true, "kinetic_energy": "O 70%, P 29%", "motion": "stretches P–O"}, {"frequency_cm-1": 1145, "symmetry": "Bg", "relative_intensity": null, "raman_active": true, "kinetic_energy": "O 66%, P 33%", "motion": "stretches P–O antisymmetrically"}, {"frequency_cm-1": 1158, "symmetry": "Au (∥ b)", "relative_intensity": 13, "raman_active": false, "kinetic_energy": "O 67%, P 32%", "motion": "stretches P–O antisymmetrically"}, {"frequency_cm-1": 1161, "symmetry": "Bu (⊥ b)", "relative_intensity": 100, "raman_active": false, "kinetic_energy": "O 70%, P 30%", "motion": "stretches P–O antisymmetrically"}, {"frequency_cm-1": 1162, "symmetry": "Ag", "relative_intensity": null, "raman_active": true, "kinetic_energy": "O 73%, P 26%", "motion": "stretches P–O antisymmetrically"}, {"frequency_cm-1": 1169, "symmetry": "Ag", "relative_intensity": null, "raman_active": true, "kinetic_energy": "O 68%, P 32%", "motion": "stretches P–O antisymmetrically"}, {"frequency_cm-1": 1180, "symmetry": "Bu (⊥ b)", "relative_intensity": 97, "raman_active": false, "kinetic_energy": "O 76%, P 22%", "motion": "stretches P–O"}, {"frequency_cm-1": 1196, "symmetry": "Au (∥ b)", "relative_intensity": 58, "raman_active": false, "kinetic_energy": "O 68%, P 31%", "motion": "stretches P–O antisymmetrically"}, {"frequency_cm-1": 1209, "symmetry": "Ag", "relative_intensity": null, "raman_active": true, "kinetic_energy": "O 79%, P 21%", "motion": "stretches P–O"}, {"frequency_cm-1": 1212, "symmetry": "Bg", "relative_intensity": null, "raman_active": true, "kinetic_energy": "O 74%, P 24%", "motion": "stretches P–O"}, {"frequency_cm-1": 1284, "symmetry": "Bg", "relative_intensity": null, "raman_active": true, "kinetic_energy": "O 67%, P 33%", "motion": "stretches P–O antisymmetrically"}, {"frequency_cm-1": 1302, "symmetry": "Au (∥ b)", "relative_intensity": 3, "raman_active": false, "kinetic_energy": "O 68%, P 32%", "motion": "stretches P–O antisymmetrically"}, {"frequency_cm-1": 1304, "symmetry": "Bu (⊥ b)", "relative_intensity": 7, "raman_active": false, "kinetic_energy": "O 66%, P 34%", "motion": "stretches P–O antisymmetrically"}]}, "ground_state": {"method": "r²SCAN", "program": "dft", "energy_above_hull_meV_per_atom": 0, "magnetic_order": "none"}, "notes_on_the_results": {"notes": ["The second strongest line, at 1133 cm⁻¹, is 99% as strong as the strongest, so a small error could make them change places.", "The Born charges, as means over directions and each element's atoms, are 4.39 for Si, 3.76 for P and −1.70 for O. A line's dipole needn't follow from the mean Born charges, since their principal values run from −3.25 to −0.85 for O."]}, "run_times": {"this_property": ["r²SCAN DFPT Γ-point phonons, permittivity and Born charges with their ground state (40 atoms, 24 k-points, further k-points of its own for the field's response): 89 s on 16 vCPUs (AMD EPYC)."]}}